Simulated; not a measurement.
{"material": "In₀.₁₈₇₅Al₀.₆₂₅Ga₀.₁₈₇₅As/MgS₀.₈₇₅Te₀.₁₂₅ on In₀.₅Ga₀.₅P(110)", "family": "junctions between semiconductors of different families", "design": {"substrate": "In0.5Ga0.5P", "face": "110", "first": "In0.1875Al0.625Ga0.1875As", "second": "MgS0.875Te0.125"}, "junction": "In₀.₁₈₇₅Al₀.₆₂₅Ga₀.₁₈₇₅As/MgS₀.₈₇₅Te₀.₁₂₅ on In₀.₅Ga₀.₅P(110)", "substrate": "In0.5Ga0.5P", "face": "110", "method": "VASP. Each layer is strained to the substrate's lattice and relaxed in r²SCAN+rVV10. Its band edges are HSE06's, plus the shift that spin–orbit coupling gives the valence edge in r²SCAN. A superlattice of the two, relaxed in r²SCAN, lines them up. An alloy's conduction edge is the centre of its lowest unfolded valley. Its valence edge comes from the centre of its cell's three top levels, split again by the standard three-band formula, with its parents' calculated splitting under this strain and the cell's own strength of spin–orbit coupling.", "check_against_measurements": {"summary": "Against 14 measured junctions between families, the barrier for holes missed by 0.38 eV on average and by up to 0.75. Ten have germanium or its tin alloy as one side, six of them from one laboratory, and all ten steps came out too large in size. Only two join a III–V to a II–VI, and both came out about 0.2 eV too small. The other two, with silicon and copper chloride, came out 0.6 eV too small, and silicon-rich layers were left out of these rules after that was seen. Ten were measured on (001), where the offset depends on the interface's make-up, and all were calculated on (110). Barriers for electrons missed by 0.34 on average, their changes were no better than predicting none, and the gaps weren't scored.", "properties": {"barrier for holes": {"bar": "missed, with values 0.38 eV off on average against a bar of 0.34, though its error in a change is 0.17 where predicting no change has 0.49", "least_change_taken_as_resolved": "0.65 eV"}}, "failed": {"barrier for electrons": "an error in a change of 0.34 eV, against a bar of 0.17 and 0.33 for predicting no change"}}, "limits": "The atoms are at rest and the interfaces abrupt. Each layer is taken as coherent and uniform, whether or not it could be grown so. This method's gaps are mostly too small, by up to about 0.3 eV in cubic III–V compounds, 0.5 in cubic II–VI ones and 0.9 in ZnO, so it can close a narrow gap that is really open. Real interfaces between families mix and dope each other, which is left out. Against the centre of the top levels in cells of 256 atoms, in r²SCAN without spin–orbit coupling, an alloy's valence edge was mostly within 0.04 eV, but up to 0.12 too low in alloys of very unlike anions, whose highest, partly localised level lay up to 0.18 above it. The small cell also mixes the valleys, so the conduction edge can lie 0.3 eV above the cell's lowest level, and is then uncertain by about 0.1.", "definition": "A barrier is the step in energy that a carrier meets in passing from the first layer into the second, as the mean of the superlattice's two interfaces. For electrons it is the second layer's conduction edge less the first's, and for holes the first layer's valence edge less the second's.", "barriers_eV": {"HSE06": {"electrons": 0.218, "holes": 1.506}, "HSE06 with spin–orbit coupling": {"electrons": 0.218, "holes": 1.458}}, "alignment_as_calculated": "of type I, with both carriers in the first layer, though its smaller barrier is near enough to zero for the method's error to change the type", "first_layer": {"material": "In0.1875Al0.625Ga0.1875As", "cell": "one special quasirandom structure of 32 atoms", "unstrained_a_by_Vegards_law_A": 5.742, "mean_strain_in_plane_percent": -1.43, "strain_along_growth_axis_percent": 0.85, "mean_tensile_stress_in_plane_GPa": -2.2, "mean_bond_lengths_A": {"Al–As": 2.443, "Ga–As": 2.451, "In–As": 2.589}, "band_gap_eV": {"HSE06": 1.849, "HSE06 with spin–orbit coupling": 1.768}, "HSE06_valleys_above_conduction_edge_eV": {"X": [0.15, 0.13, 0.0], "Δ": [0.24, 0.24, 0.09], "Γ": [0.18], "L": [0.62, 0.57, 0.36, 0.34]}, "splitting_of_top_two_valence_bands_from_its_parents_under_this_strain_eV": 0.101, "small_cells_own_highest_level_above_the_valence_edge_eV": 0.033, "structure_before_relaxing": {"cell_A": [[8.004, 0.0, 0.0], [0.0, 11.32, 0.0], [0.0, 0.0, 8.191]], "symbols": ["In", "As", "Al", "As", "Al", "As", "Al", "As", "In", "As", "Al", "As", "Al", "As", "Al", "As", "In", "As", "Al", "As", "Al", "As", "Ga", "As", "Ga", "As", "Al", "As", "Al", "As", "Ga", "As"], "positions_A": [[0.0, 0.0, 1.024], [0.0, 1.415, 3.072], [2.001, 2.83, 3.072], [2.001, 4.245, 1.024], [0.0, 0.0, 5.119], [0.0, 1.415, 7.167], [2.001, 2.83, 7.167], [2.001, 4.245, 5.119], [0.0, 5.66, 1.024], [0.0, 7.075, 3.072], [2.001, 8.49, 3.072], [2.001, 9.905, 1.024], [0.0, 5.66, 5.119], [0.0, 7.075, 7.167], [2.001, 8.49, 7.167], [2.001, 9.905, 5.119], [4.002, 0.0, 1.024], [4.002, 1.415, 3.072], [6.003, 2.83, 3.072], [6.003, 4.245, 1.024], [4.002, 0.0, 5.119], [4.002, 1.415, 7.167], [6.003, 2.83, 7.167], [6.003, 4.245, 5.119], [4.002, 5.66, 1.024], [4.002, 7.075, 3.072], [6.003, 8.49, 3.072], [6.003, 9.905, 1.024], [4.002, 5.66, 5.119], [4.002, 7.075, 7.167], [6.003, 8.49, 7.167], [6.003, 9.905, 5.119]]}, "structure_after_relaxing": {"cell_A": [[8.004, 0.0, 0.0], [0.0, 11.32, 0.0], [0.0, 0.0, 8.19]], "symbols": ["In", "As", "Al", "As", "Al", "As", "Al", "As", "In", "As", "Al", "As", "Al", "As", "Al", "As", "In", "As", "Al", "As", "Al", "As", "Ga", "As", "Ga", "As", "Al", "As", "Al", "As", "Ga", "As"], "positions_A": [[-0.001, 0.019, 1.023], [-0.001, 1.49, 3.17], [2.015, 2.866, 3.117], [2.09, 4.151, 1.026], [-0.002, 0.01, 5.12], [0.003, 1.49, 7.07], [2.014, 2.872, 7.125], [2.0, 4.282, 5.121], [0.001, 5.683, 1.024], [0.0, 7.128, 3.185], [2.021, 8.474, 3.118], [2.001, 9.72, 1.027], [-0.002, 5.67, 5.12], [0.004, 7.125, 7.057], [2.019, 8.481, 7.125], [2.013, 9.917, 5.121], [4.003, 0.019, 1.023], [4.002, 1.468, 3.182], [5.989, 2.862, 3.111], [5.919, 4.153, 1.021], [4.004, 0.007, 5.121], [3.998, 1.468, 7.058], [5.99, 2.865, 7.118], [6.002, 4.282, 5.112], [4.005, 5.657, 1.02], [4.003, 7.038, 3.082], [5.984, 8.47, 3.113], [6.003, 9.722, 1.022], [4.003, 5.669, 5.118], [3.998, 7.038, 7.153], [5.984, 8.469, 7.118], [5.991, 9.915, 5.114]]}}, "second_layer": {"material": "MgS0.875Te0.125", "cell": "one special quasirandom structure of 32 atoms", "unstrained_a_by_Vegards_law_A": 5.748, "mean_strain_in_plane_percent": -1.53, "strain_along_growth_axis_percent": 1.42, "mean_tensile_stress_in_plane_GPa": -1.3, "mean_bond_lengths_A": {"Mg–S": 2.449, "Mg–Te": 2.693}, "band_gap_eV": {"HSE06": 3.573, "HSE06 with spin–orbit coupling": 3.444}, "HSE06_valleys_above_conduction_edge_eV": {"Γ": [0.0], "X": [0.31, 0.31, 0.25], "Δ": [0.5, 0.51, 0.45], "L": [1.7, 1.68, 1.55, 1.53]}, "splitting_of_top_two_valence_bands_from_its_parents_under_this_strain_eV": 0.109, "small_cells_own_highest_level_above_the_valence_edge_eV": 0.097, "structure_before_relaxing": {"cell_A": [[8.004, 0.0, 0.0], [0.0, 11.32, 0.0], [0.0, 0.0, 8.204]], "symbols": ["Mg", "S", "Mg", "S", "Mg", "S", "Mg", "S", "Mg", "S", "Mg", "S", "Mg", "S", "Mg", "S", "Mg", "S", "Mg", "S", "Mg", "Te", "Mg", "S", "Mg", "S", "Mg", "S", "Mg", "S", "Mg", "Te"], "positions_A": [[0.0, 0.0, 1.026], [0.0, 1.415, 3.077], [2.001, 2.83, 3.077], [2.001, 4.245, 1.026], [0.0, 0.0, 5.128], [0.0, 1.415, 7.179], [2.001, 2.83, 7.179], [2.001, 4.245, 5.128], [0.0, 5.66, 1.026], [0.0, 7.075, 3.077], [2.001, 8.49, 3.077], [2.001, 9.905, 1.026], [0.0, 5.66, 5.128], [0.0, 7.075, 7.179], [2.001, 8.49, 7.179], [2.001, 9.905, 5.128], [4.002, 0.0, 1.026], [4.002, 1.415, 3.077], [6.003, 2.83, 3.077], [6.003, 4.245, 1.026], [4.002, 0.0, 5.128], [4.002, 1.415, 7.179], [6.003, 2.83, 7.179], [6.003, 4.245, 5.128], [4.002, 5.66, 1.026], [4.002, 7.075, 3.077], [6.003, 8.49, 3.077], [6.003, 9.905, 1.026], [4.002, 5.66, 5.128], [4.002, 7.075, 7.179], [6.003, 8.49, 7.179], [6.003, 9.905, 5.128]]}, "structure_after_relaxing": {"cell_A": [[8.004, 0.0, 0.0], [0.0, 11.32, 0.0], [0.0, 0.0, 8.244]], "symbols": ["Mg", "S", "Mg", "S", "Mg", "S", "Mg", "S", "Mg", "S", "Mg", "S", "Mg", "S", "Mg", "S", "Mg", "S", "Mg", "S", "Mg", "Te", "Mg", "S", "Mg", "S", "Mg", "S", "Mg", "S", "Mg", "Te"], "positions_A": [[0.002, 0.025, 1.033], [0.023, 1.454, 3.061], [1.993, 2.906, 3.086], [1.988, 4.263, 1.061], [0.162, 0.168, 5.149], [0.016, 1.448, 7.242], [1.838, 3.04, 7.217], [1.971, 4.296, 5.122], [0.038, 5.669, 1.048], [0.041, 7.001, 3.064], [1.99, 8.455, 3.085], [1.96, 9.839, 1.059], [-0.003, 5.737, 5.146], [0.041, 7.011, 7.249], [2.002, 8.511, 7.217], [1.955, 9.826, 5.123], [3.999, -0.144, 1.203], [3.974, 1.468, 3.048], [6.006, 2.858, 3.094], [6.04, 4.281, 1.068], [3.83, 0.019, 4.978], [3.99, 1.439, 7.253], [6.169, 3.023, 7.211], [6.028, 4.294, 5.117], [3.995, 5.625, 1.027], [3.959, 6.988, 3.06], [6.008, 8.289, 2.921], [6.04, 9.84, 1.057], [4.002, 5.684, 5.154], [3.959, 7.004, 7.244], [6.0, 8.341, 7.384], [6.038, 9.821, 5.128]]}}, "superlattice_before_relaxing": {"cell_A": [[8.004, 0.0, 0.0], [0.0, 11.32, 0.0], [0.0, 0.0, 32.867]], "symbols": ["In", "As", "Al", "As", "Al", "As", "Al", "As", "In", "As", "Al", "As", "Al", "As", "Al", "As", "In", "As", "Al", "As", "Al", "As", "Ga", "As", "Ga", "As", "Al", "As", "Al", "As", "Ga", "As", "In", "As", "Al", "As", "Al", "As", "Al", "As", "In", "As", "Al", "As", "Al", "As", "Al", "As", "In", "As", "Al", "As", "Al", "As", "Ga", "As", "Ga", "As", "Al", "As", "Al", "As", "Ga", "As", "Mg", "S", "Mg", "S", "Mg", "S", "Mg", "S", "Mg", "S", "Mg", "S", "Mg", "S", "Mg", "S", "Mg", "S", "Mg", "S", "Mg", "Te", "Mg", "S", "Mg", "S", "Mg", "S", "Mg", "S", "Mg", "Te", "Mg", "S", "Mg", "S", "Mg", "S", "Mg", "S", "Mg", "S", "Mg", "S", "Mg", "S", "Mg", "S", "Mg", "S", "Mg", "S", "Mg", "Te", "Mg", "S", "Mg", "S", "Mg", "S", "Mg", "S", "Mg", "Te"], "positions_A": [[8.003, 0.019, 1.023], [8.004, 1.49, 3.17], [2.015, 2.866, 3.117], [2.09, 4.151, 1.026], [8.002, 0.01, 5.12], [0.003, 1.49, 7.07], [2.014, 2.872, 7.125], [2.0, 4.282, 5.121], [0.001, 5.683, 1.024], [0.0, 7.128, 3.185], [2.021, 8.474, 3.118], [2.001, 9.72, 1.027], [8.003, 5.67, 5.12], [0.004, 7.125, 7.057], [2.019, 8.481, 7.125], [2.013, 9.917, 5.121], [4.003, 0.019, 1.023], [4.002, 1.468, 3.182], [5.989, 2.862, 3.111], [5.919, 4.153, 1.021], [4.004, 0.007, 5.121], [3.998, 1.468, 7.058], [5.99, 2.865, 7.118], [6.002, 4.282, 5.112], [4.005, 5.657, 1.02], [4.003, 7.038, 3.082], [5.984, 8.47, 3.113], [6.003, 9.722, 1.022], [4.003, 5.669, 5.118], [3.998, 7.038, 7.153], [5.984, 8.469, 7.118], [5.991, 9.915, 5.114], [8.003, 0.019, 9.213], [8.004, 1.49, 11.359], [2.015, 2.866, 11.306], [2.09, 4.151, 9.216], [8.002, 0.01, 13.309], [0.003, 1.49, 15.259], [2.014, 2.872, 15.314], [2.0, 4.282, 13.31], [0.001, 5.683, 9.214], [0.0, 7.128, 11.375], [2.021, 8.474, 11.308], [2.001, 9.72, 9.217], [8.003, 5.67, 13.31], [0.004, 7.125, 15.246], [2.019, 8.481, 15.314], [2.013, 9.917, 13.311], [4.003, 0.019, 9.212], [4.002, 1.468, 11.371], [5.989, 2.862, 11.301], [5.919, 4.153, 9.211], [4.004, 0.007, 13.31], [3.998, 1.468, 15.248], [5.99, 2.865, 15.307], [6.002, 4.282, 13.302], [4.005, 5.657, 9.21], [4.003, 7.038, 11.271], [5.984, 8.47, 11.302], [6.003, 9.722, 9.212], [4.003, 5.669, 13.308], [3.998, 7.038, 15.342], [5.984, 8.469, 15.308], [5.991, 9.915, 13.304], [0.002, 0.025, 17.412], [0.023, 1.454, 19.44], [1.993, 2.906, 19.465], [1.988, 4.263, 17.44], [0.162, 0.168, 21.528], [0.016, 1.448, 23.621], [1.838, 3.04, 23.596], [1.971, 4.296, 21.501], [0.038, 5.669, 17.427], [0.041, 7.001, 19.443], [1.99, 8.455, 19.464], [1.96, 9.839, 17.438], [8.002, 5.737, 21.525], [0.041, 7.011, 23.628], [2.002, 8.511, 23.596], [1.955, 9.826, 21.502], [3.999, 11.176, 17.582], [3.974, 1.468, 19.428], [6.006, 2.858, 19.473], [6.04, 4.281, 17.447], [3.83, 0.019, 21.357], [3.99, 1.439, 23.632], [6.169, 3.023, 23.591], [6.028, 4.294, 21.496], [3.995, 5.625, 17.406], [3.959, 6.988, 19.439], [6.008, 8.289, 19.3], [6.04, 9.84, 17.436], [4.002, 5.684, 21.533], [3.959, 7.004, 23.623], [6.0, 8.341, 23.763], [6.038, 9.821, 21.507], [0.002, 0.025, 25.656], [0.023, 1.454, 27.684], [1.993, 2.906, 27.709], [1.988, 4.263, 25.684], [0.162, 0.168, 29.772], [0.016, 1.448, 31.865], [1.838, 3.04, 31.84], [1.971, 4.296, 29.745], [0.038, 5.669, 25.671], [0.041, 7.001, 27.687], [1.99, 8.455, 27.709], [1.96, 9.839, 25.682], [8.002, 5.737, 29.769], [0.041, 7.011, 31.872], [2.002, 8.511, 31.84], [1.955, 9.826, 29.746], [3.999, 11.176, 25.826], [3.974, 1.468, 27.672], [6.006, 2.858, 27.717], [6.04, 4.281, 25.691], [3.83, 0.019, 29.601], [3.99, 1.439, 31.876], [6.169, 3.023, 31.835], [6.028, 4.294, 29.74], [3.995, 5.625, 25.651], [3.959, 6.988, 27.683], [6.008, 8.289, 27.544], [6.04, 9.84, 25.68], [4.002, 5.684, 29.778], [3.959, 7.004, 31.867], [6.0, 8.341, 32.007], [6.038, 9.821, 29.752]]}, "superlattice_after_relaxing": {"cell_A": [[8.004, 0.0, 0.0], [0.0, 11.32, 0.0], [0.0, 0.0, 32.867]], "symbols": ["In", "As", "Al", "As", "Al", "As", "Al", "As", "In", "As", "Al", "As", "Al", "As", "Al", "As", "In", "As", "Al", "As", "Al", "As", "Ga", "As", "Ga", "As", "Al", "As", "Al", "As", "Ga", "As", "In", "As", "Al", "As", "Al", "As", "Al", "As", "In", "As", "Al", "As", "Al", "As", "Al", "As", "In", "As", "Al", "As", "Al", "As", "Ga", "As", "Ga", "As", "Al", "As", "Al", "As", "Ga", "As", "Mg", "S", "Mg", "S", "Mg", "S", "Mg", "S", "Mg", "S", "Mg", "S", "Mg", "S", "Mg", "S", "Mg", "S", "Mg", "S", "Mg", "Te", "Mg", "S", "Mg", "S", "Mg", "S", "Mg", "S", "Mg", "Te", "Mg", "S", "Mg", "S", "Mg", "S", "Mg", "S", "Mg", "S", "Mg", "S", "Mg", "S", "Mg", "S", "Mg", "S", "Mg", "S", "Mg", "Te", "Mg", "S", "Mg", "S", "Mg", "S", "Mg", "S", "Mg", "Te"], "positions_A": [[8.015, 0.076, 1.092], [8.001, 1.622, 3.194], [2.012, 3.002, 3.201], [2.077, 4.248, 1.117], [8.003, 0.153, 5.174], [0.006, 1.63, 7.129], [2.017, 3.011, 7.214], [2.006, 4.41, 5.208], [0.017, 5.762, 1.211], [-0.002, 7.291, 3.296], [2.009, 8.637, 3.182], [1.968, 9.738, 1.022], [8.005, 5.794, 5.205], [0.008, 7.261, 7.135], [2.02, 8.623, 7.198], [2.017, 10.066, 5.195], [3.99, -0.034, 1.238], [4.007, 1.605, 3.252], [5.994, 3.017, 3.165], [5.932, 4.267, 1.068], [4.005, 0.162, 5.209], [3.997, 1.608, 7.152], [5.99, 3.003, 7.201], [6.0, 4.411, 5.188], [3.991, 5.695, 1.167], [4.003, 7.205, 3.137], [5.992, 8.644, 3.226], [6.035, 9.762, 1.095], [4.003, 5.811, 5.168], [3.999, 7.18, 7.206], [5.988, 8.608, 7.205], [5.989, 10.068, 5.223], [8.008, 0.162, 9.281], [8.007, 1.642, 11.427], [2.019, 3.015, 11.394], [2.093, 4.292, 9.3], [8.013, 0.168, 13.382], [0.011, 1.496, 15.423], [1.998, 2.896, 15.349], [2.002, 4.408, 13.417], [0.005, 5.822, 9.299], [0.003, 7.252, 11.469], [2.023, 8.602, 11.393], [2.001, 9.852, 9.3], [8.015, 5.827, 13.433], [0.009, 7.207, 15.428], [2.0, 8.6, 15.373], [2.007, 10.059, 13.389], [4.004, 0.153, 9.305], [4.004, 1.611, 11.456], [5.99, 3.013, 11.39], [5.921, 4.296, 9.292], [3.997, 0.162, 13.405], [3.993, 1.519, 15.407], [6.009, 2.866, 15.311], [6.008, 4.423, 13.41], [4.006, 5.797, 9.263], [4.005, 7.162, 11.327], [5.988, 8.596, 11.371], [6.009, 9.86, 9.293], [3.997, 5.824, 13.382], [3.996, 7.206, 15.387], [6.008, 8.567, 15.262], [6.0, 10.078, 13.338], [-0.007, -0.078, 17.464], [0.035, 1.345, 19.473], [1.999, 2.776, 19.402], [2.004, 4.115, 17.323], [0.159, 0.026, 21.522], [0.017, 1.332, 23.584], [1.853, 2.912, 23.514], [1.974, 4.182, 21.423], [-0.006, 5.516, 17.357], [0.037, 6.857, 19.371], [1.99, 8.306, 19.38], [2.006, 9.793, 17.385], [7.999, 5.612, 21.455], [0.039, 6.89, 23.55], [2.008, 8.369, 23.52], [1.953, 9.682, 21.418], [4.017, 11.238, 17.393], [3.978, 1.359, 19.368], [6.013, 2.722, 19.44], [6.001, 4.102, 17.378], [3.841, -0.147, 21.25], [3.989, 1.291, 23.52], [6.154, 2.887, 23.516], [6.03, 4.176, 21.435], [4.008, 5.537, 17.358], [3.962, 6.854, 19.409], [6.005, 8.149, 19.127], [6.006, 9.798, 17.313], [4.006, 5.557, 21.495], [3.966, 6.881, 23.572], [6.001, 8.22, 23.667], [6.052, 9.662, 21.37], [0.008, -0.11, 25.6], [0.018, 1.311, 27.622], [1.987, 2.756, 27.603], [1.976, 4.14, 25.598], [0.149, 0.025, 29.711], [0.02, 1.423, 31.736], [1.846, 3.019, 31.744], [1.97, 4.187, 29.607], [0.019, 5.542, 25.587], [0.027, 6.891, 27.584], [1.976, 8.327, 27.602], [1.967, 9.716, 25.589], [7.997, 5.601, 29.641], [0.047, 6.889, 31.741], [2.022, 8.347, 31.72], [1.948, 9.688, 29.639], [4.001, 11.052, 25.732], [3.98, 1.333, 27.581], [6.013, 2.725, 27.616], [6.023, 4.156, 25.604], [3.833, -0.15, 29.487], [3.977, 1.385, 31.701], [6.152, 2.97, 31.711], [6.023, 4.188, 29.6], [3.977, 5.505, 25.599], [3.956, 6.877, 27.63], [6.002, 8.184, 27.471], [6.04, 9.717, 25.591], [3.998, 5.546, 29.72], [3.954, 6.807, 31.878], [5.984, 8.155, 31.974], [6.032, 9.666, 29.72]]}, "run_times": ["r²SCAN+rVV10 relaxation of a strained layer in VASP, 2 runs (32 atoms): 1,295 to 4,487 s each on 16 vCPUs (AMD EPYC).", "r²SCAN and HSE06 levels of a strained layer in VASP, 2 runs (32 atoms): 915 to 1,238 s each on 16 vCPUs (AMD EPYC).", "r²SCAN levels of a strained layer, without and with spin–orbit coupling, in VASP, 2 runs (32 atoms): 432 to 716 s each on 16 vCPUs (AMD EPYC, Intel Xeon).", "r²SCAN relaxation of the superlattice in VASP (128 atoms): 2,805 s on 60 vCPUs (AMD EPYC)."]}